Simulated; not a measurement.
{"formula": "YAu", "space_group": "Pm-3m", "property": "a structure, formation energy and energy above competing phases from up to four learned potentials", "method": {"name": "a look by learned potentials, starting from the crystal as relaxed in r²SCAN", "program": "UPET 0.3.1; MACE 0.3.16; ASE 3.30", "run_in": "the learned potential PET-MAD", "as_run": ["Learned potentials relaxed the crystal again, with its symmetry kept, so the structure and all values here come from their relaxations and not from DFT's. They give no moments and no gap. This is PET-MAD's structure."], "in_general": "Up to four learned potentials, and not DFT, relax the crystal, its elements and its likeliest competing phases: PET-MAD 1.6 and PET-OMATPES, which learned r²SCAN, and PET-OMat and MACE-MPA-0, which learned PBE. The first that suits it gives the values. None has dispersion or tells magnetic orders apart. For nine in ten dense, nonmagnetic crystals, volume was within 1% of r²SCAN's, and energy above competing phases within 25 meV per atom. ASE relaxes each structure, and our own scripts compare their energies. A gas is taken as a solid, with a fixed correction to r²SCAN's gas in the potentials that learned that functional."}, "notes": ["potential | learned from | space group | volume (Å³ per atom) | formation energy (eV per atom) | height above the lowest mixture (meV per atom) | height above the formula's lowest other listed structure (meV per atom)", "Fixed settings of the potentials' relaxations of a crystal and its competing phases, unless a run says otherwise: BFGS moves the atoms and the cell together, in steps of up to 0.15 Å, until the forces are under 0.003 eV/Å or ten energies in a row lie within 0.04 meV per atom. It stops after 300 steps, or fewer in a cell of over 20 atoms, and has then settled only if its energy moved by under 2 meV per atom in the last fifth of those steps."], "structure": {"cell": {"a": 3.585}, "sites": [["Y", "1a", 0, 0, 0], ["Au", "1b", 0.5, 0.5, 0.5]], "relaxed_in": "r²SCAN", "starting_structure": "a measured one from the Crystallography Open Database"}, "values": {"volume_in_a_learned_potential_at_its_own_relaxed_structure_in_Å³_per_atom": 23.31, "formation_energy_in_a_learned_potential_at_its_own_relaxed_structures_in_eV_per_atom": -0.918, "energy_above_competing_phases_in_a_learned_potential_at_its_own_relaxed_structures_in_meV_per_atom": 33}, "notes_on_the_results": {"notes": ["Learned potentials relaxed the crystal again, with its symmetry kept, so the structure and all values here come from their relaxations and not from DFT's. They give no moments and no gap. This is PET-MAD's structure.", "Relaxed YAu: space group Pm-3m, 2 atoms in the primitive cell, 23.31 Å³ per atom, 10.18 g/cm³", "{\"group\": \"Pm-3m\", \"cell\": {\"a\": 3.599}, \"sites\": [[\"Y\", \"1a\", 0, 0, 0], [\"Au\", \"1b\", 0.5, 0.5, 0.5]]}", "Neighbours: Y has 8 Au at 3.12 Å and 6 Y at 3.60 Å. Au has 8 Y at 3.12 Å and 6 Au at 3.60 Å.", "PET-MAD | r²SCAN | Pm-3m | 23.31 | −0.918 | −49 | 33", "PET-OMATPES | r²SCAN | Pm-3m | 23.03 | −0.947 | −54 | 30", "PET-OMat | PBE | Pm-3m | 23.39 | −0.886 | −52 | 34", "MACE-MPA-0 | PBE | Pm-3m | 23.49 | −0.866 | −58 | 28", "Each potential's energies are on its own scale. It relaxed the elements too, and the listed phases that were likeliest to compete: 4 compounds of other formulas and 2 other structures of this formula. In PET-MAD the energy above these competing phases is 33 meV per atom, which is the height above the lowest other listed structure.", "In PET-MAD, the lowest mixture is 65% Y₇Au₁₀ (structure by analogy, space group Cmce) and 35% Y₂Au (from the Materials Project, space group Pnma), by atoms. In PET-OMATPES and MACE-MPA-0, it is 70% Y₃Au₄ (structure by analogy, space group R-3) and 30% Y₂Au (from the Materials Project, space group Pnma), by atoms. In PET-OMat, it is 58% Y₃Au₄ (structure by analogy, space group R-3) and 42% Y₃Au₂ (from the Materials Project, space group P4/mbm), by atoms. In PET-MAD, PET-OMat and MACE-MPA-0, the formula's lowest other listed structure is YAu (from the Materials Project, space group Cmcm). In PET-OMATPES, it is YAu (structure by analogy, space group Pnma).", "Relaxing the crystal took 2 steps in PET-MAD, 2 steps in PET-OMATPES (from PET-MAD's result), 2 steps in PET-OMat and 2 steps in MACE-MPA-0."]}, "run_times": {"this_calculation": ["The learned potentials MACE-MPA-0, PET-MAD, PET-OMat and PET-OMATPES, relaxation in each, 11 runs: from 15 s (2 atoms) to 34 s (34 atoms) on 4 vCPUs, summing to 4.8 min."]}}